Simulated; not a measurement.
{"formula": "Sr2Ca6P", "space_group": "Fm-3m", "property": "plasma frequency and Fermi velocity", "method": {"name": "r²SCAN", "program": "The DFT code and BoltzTraP2 26.3.1", "known_error": "In our tests on 28 metals, its plasma frequencies missed the measured ones by 13% in the median and were mostly too high, most of all in the magnets Fe and FeSn, at 1.7 and 2.6 times the measured."}, "notes": ["BoltzTraP2 interpolated the bands from 72 irreducible k-points. The sums over the Fermi surface are at 300 K, without spin–orbit coupling. The plasma frequency is Drude's, unscreened. All electrons are taken to have one mean free path λ, which isn't calculated. Correlations that make electrons heavier are left out.", "These are the figures of the magnetic order that is given, and can change much with that order."], "caution": "The crystal's structure or ground state is in some doubt; see the notes after the results.", "values": {"plasma_frequency_eV": 1.92, "rms_fermi_velocity_1e5_m_per_s": 2.84, "resistivity_times_mean_free_path_1e-16_ohm_m2": 44.1, "spin_polarisation_of_current_percent": -78}, "structure": {"cell": {"a": 11.466}, "sites": [["Sr", "8c", 0.25, 0.25, 0.25], ["Ca", "24e", 0.2509, 0, 0], ["P", "4a", 0, 0, 0]], "relaxed_in": "r²SCAN", "starting_structure": "a calculated one from the Alexandria database"}, "ground_state": {"method": "r²SCAN", "program": "dft", "energy_above_hull_meV_per_atom": 71, "magnetic_order": "ferromagnetic"}, "notes_on_the_results": {"notes": ["The mean plasma frequency is 0.64 eV for the majority spin and 1.81 eV for the minority spin, which add in squares. In these sums the two spins have 0.10 and 0.63 states per eV and atom, with root-mean-square velocities of 2.54 and 2.89 × 10⁵ m/s. With one relaxation time, the current's spin polarisation is 78%, in favour of the minority spin.", "The remaining notes are on the crystal's structure and ground state.", "DFT often gives a metal weak moments that the real one lacks, so this one's may not be real."]}, "run_times": {"this_property": ["r²SCAN single point with band energies, 5 runs (9 atoms, 6×6×6 k-mesh, spin-polarised): from 15 s (bands at 16 k-points) to 40 s (bands at 320 k-points) on 16 vCPUs (AMD EPYC), summing to 2.0 min.", "BoltzTraP2, band interpolation and Boltzmann transport, 3 runs (9 atoms): from 3 s (13 bands, 16 irreducible k-points) to 4 s (14 bands, 72 irreducible k-points) on 4 vCPUs (AMD EPYC), summing to 10 s.", "Together these used 33 vCPU-minutes."]}}